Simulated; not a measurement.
{"material": "amorphous Ti₀.₆Ca₀.₄O₁.₆ on monolayer MoS₂", "family": "amorphous insulators on monolayer channels", "design": {"channel": "MoS2", "host": "Ti", "guest": "Ca", "share": 0.4, "nitrogen": 0}, "what": "one periodic stack of amorphous Ti₀.₆Ca₀.₄O₁.₆ and monolayer MoS₂, with two interfaces", "formula": "Ca18Mo12Ti27H8O76S24", "method": "A stack is periodic, with one perfect trigonal prismatic sheet of 12 formula units between the two faces of a film of the insulator. The film was melted and quenched alone by the learned potential PET-MAD, with every mass set to 25 u, and four hydrogens on each face, which extra anions balance (two H₂O in an oxide). Restraints kept it within 21 Å, the anions apart, and each hydrogen on an anion near its face. That potential, with D3's dispersion, laid the sheet on the film and set the stack's height. Then r²SCAN+rVV10 relaxed its atoms for up to about eight steps at Γ, and r²SCAN at one other k-point lined up the sheet and the film's middle by the potentials at their atoms. The insulator's edges are medians over 6 cells of the glass alone, which PET-MAD quenched and r²SCAN relaxed. They are from PBE0 with 1/ε∞ of exact exchange, in one snapshot of PET-MAD's zero-point and 300 K vibrations. The sheet is cut from the 2H crystal, as r²SCAN+rVV10 relaxes that. Its edges are the free sheet's in HSE06, each moved as spin–orbit coupling moves r²SCAN's. The code is our DFT code, but for the crystal, the spin–orbit shifts and the glass's ε∞, which are VASP's.", "check_against_measurements": {"summary": "This method failed its check, against 20 barriers for holes by photoemission on MoS₂ and WS₂ of one or more layers. A change of insulator was 1.31 eV off (root mean square), where 0.5 was allowed and predicting no change gives 1.28. The values were 1.0 eV off, and the worst, one each of TiO₂ and ZnO, 2.5 eV. Three changes of channel on silica were 0.95 eV off, against 0.57. Six conduction edges by internal photoemission were from 0.4 eV too low to 1.4 eV too high. These figures are from before hydrogen was tethered to the anions in the melt. The channel's gap, which the barrier for electrons subtracts, is unchecked, as are the density, the permittivity and the bonds.", "properties": {}}, "caveats": ["The barriers rest on the dipoles of the film's faces, which the potential and the assumed amount of hydrogen set, and the standard errors leave that out. The potential feels no long-range field, and nothing keeps a film unpolarised. So a stack's barriers are for the film's middle, between faces whose own can differ by 2 eV. An insulator that is grown on a sheet may meet it quite differently, and its screening of the sheet's gap isn't included.", "A stack has a gap if r²SCAN gives it over 0.3 eV at its one k-point. The others are averaged in, and the mean is unsound if they are the majority.", "By our own rule, a cell is partly crystallised if its cations' strongest Bragg peak is over half a perfect crystal's. Glassy ones have 0.15 to 0.4 of it, and some lie between.", "The hybrid's gaps of these glasses can miss those of real films by about 2 eV either way. Silica's is 9.9 eV against a measured 8.9 (Afanas'ev and Stesmans, 2000).", "The quick quench leaves defects in some films, such as molecules of water, or silicon with under four anions."], "against_photoemission": "This very pair wasn't compared. In the check's TiO₂ on monolayer MoS₂, the barrier for holes is within 0.1 eV of one group's measured value. In the check's TiO₂ on multilayer MoS₂, the barrier for holes is 2.49 eV above one group's measured value. Those two groups' measurements conflict by about 2.5 eV, once the calculated change with thickness is allowed for. This design may miss by another amount.", "this_stack": {"electron_barrier_ev": 1.808, "hole_barrier_ev": 1.591, "r2scan_gap_at_one_k_point_ev": 2.054}, "mean_of_all_stacks": {"electron_barrier_ev": 2.148, "hole_barrier_ev": 1.252, "percent_with_a_gap": 100.0}, "partly_crystallised": false, "strongest_bragg_peak_of_the_cations": 0.179, "closest_pair_across_without_hydrogen": {"atoms": "S–O", "angstrom": 2.75}, "hydrogens_on_no_anion": 0, "oxygens_with_two_or_more_hydrogens": 1, "quench_ps": 15.0, "structure_from_learned_potential": {"lattice_angstrom": [[11.0, 0.0, 0.0], [-5.5, 9.526, 0.0], [0.0, 0.0, 24.412]], "sites_fractional": [["Mo", 0.1898, 0.6826, 0.0675], ["S", 0.8537, 0.3478, 0.0043], ["S", 0.8561, 0.3507, 0.1321], ["Mo", 0.3553, 0.0183, 0.0691], ["S", 0.0219, 0.6828, 0.0042], ["S", 0.0234, 0.6827, 0.1301], ["Mo", 0.1883, 0.1833, 0.0687], ["S", 0.8549, 0.849, 0.0047], ["S", 0.8551, 0.8477, 0.1317], ["Mo", 0.3542, 0.5151, 0.0685], ["S", 0.0214, 0.1821, 0.0049], ["S", 0.0216, 0.1838, 0.1321], ["Mo", 0.5217, 0.8491, 0.0691], ["S", 0.1887, 0.5155, 0.0041], ["S", 0.1868, 0.5153, 0.1314], ["Mo", 0.5208, 0.3491, 0.0685], ["S", 0.189, 0.0174, 0.0048], ["S", 0.1868, 0.0162, 0.1323], ["Mo", 0.6877, 0.6814, 0.0683], ["S", 0.3545, 0.349, 0.0049], ["S", 0.3547, 0.3498, 0.1323], ["Mo", 0.8557, 0.0154, 0.0689], ["S", 0.5211, 0.682, 0.0054], ["S", 0.5211, 0.6821, 0.1325], ["Mo", 0.6884, 0.1833, 0.069], ["S", 0.3566, 0.8534, 0.0058], ["S", 0.3546, 0.8506, 0.1318], ["Mo", 0.8538, 0.5143, 0.0677], ["S", 0.5218, 0.1833, 0.0052], ["S", 0.5222, 0.1842, 0.1329], ["Mo", 0.022, 0.8501, 0.0679], ["S", 0.6866, 0.5147, 0.0043], ["S", 0.6884, 0.5154, 0.1314], ["Mo", 0.0212, 0.3491, 0.0679], ["S", 0.6887, 0.0158, 0.0063], ["S", 0.6889, 0.0162, 0.1329], ["Ca", 0.8053, 0.2679, 0.7005], ["Ti", 0.4932, 0.9371, 0.7531], ["Ca", 0.2194, 0.1076, 0.4688], ["O", 0.0235, 0.4215, 0.4117], ["Ti", 0.8053, 0.9592, 0.7693], ["Ca", 0.6051, 0.9214, 0.3959], ["O", 0.8539, 0.45, 0.5096], ["O", 0.0735, 0.1762, 0.4327], ["O", 0.4039, 0.859, 0.818], ["O", 0.849, 0.2951, 0.8488], ["O", 0.5428, 0.635, 0.3888], ["O", 0.6096, 0.4827, 0.7644], ["O", 0.8218, 0.2965, 0.6064], ["O", 0.4339, 0.4564, 0.6106], ["O", 0.7229, 0.3403, 0.4172], ["O", 0.5935, 0.1368, 0.7599], ["Ti", 0.2245, 0.9539, 0.7075], ["O", 0.9641, 0.0373, 0.8092], ["O", 0.1643, 0.4709, 0.8554], ["Ti", 0.481, 0.9912, 0.5256], ["Ti", 0.7288, 0.7214, 0.3999], ["Ti", 0.9732, 0.2767, 0.5892], ["O", 0.668, 0.9851, 0.8123], ["Ti", 0.3732, 0.4642, 0.3967], ["Ti", 0.1855, 0.596, 0.3698], ["O", 0.1724, 0.2272, 0.8736], ["O", 0.012, 0.4226, 0.7557], ["O", 0.6649, 0.9759, 0.3022], ["Ti", 0.8179, 0.6015, 0.7242], ["O", 0.7857, 0.6562, 0.8702], ["O", 0.0526, 0.5954, 0.589], ["O", 0.3233, 0.585, 0.6773], ["O", 0.5863, 0.0585, 0.8979], ["O", 0.9444, 0.279, 0.5148], ["Ca", 0.5345, 0.6356, 0.7343], ["O", 0.0865, 0.9256, 0.6519], ["Ca", 0.6138, 0.4066, 0.4837], ["O", 0.8452, 0.6549, 0.5716], ["Ti", 0.6529, 0.4828, 0.8354], ["Ti", 0.6393, 0.5769, 0.6021], ["O", 0.4708, 0.8572, 0.4719], ["Ca", 0.1057, 0.7231, 0.2489], ["Ti", 0.9894, 0.2426, 0.3917], ["Ca", 0.4289, 0.2188, 0.6029], ["O", 0.065, 0.604, 0.3269], ["Ti", 0.3742, 0.4546, 0.5299], ["O", 0.5992, 0.9331, 0.5613], ["O", 0.6105, 0.1752, 0.5062], ["O", 0.1999, 0.0939, 0.568], ["O", 0.293, 0.6965, 0.2418], ["O", 0.5625, 0.5749, 0.5145], ["Ca", 0.9939, 0.8246, 0.8121], ["O", 0.6975, 0.7688, 0.5746], ["O", 0.9695, 0.1726, 0.3217], ["Ca", 0.906, 0.5583, 0.3976], ["O", 0.391, 0.6561, 0.5552], ["O", 0.1541, 0.6872, 0.4353], ["O", 0.5743, 0.8616, 0.7146], ["Ti", 0.2935, 0.8748, 0.4203], ["O", 0.0023, 0.7296, 0.7281], ["O", 0.6859, 0.8456, 0.8997], ["Ti", 0.9788, 0.4741, 0.8192], ["O", 0.291, 0.9758, 0.2636], ["O", 0.3858, 0.7395, 0.9074], ["O", 0.7938, 0.6431, 0.4529], ["O", 0.8402, 0.5175, 0.7967], ["Ti", 0.5495, 0.888, 0.8765], ["O", 0.7834, 0.7829, 0.7606], ["Ti", 0.2758, 0.6696, 0.8474], ["O", 0.7918, 0.6503, 0.3447], ["O", 0.3831, 0.9635, 0.5886], ["O", 0.581, 0.5611, 0.2547], ["O", 0.1072, 0.6677, 0.8356], ["O", 0.1848, 0.3896, 0.5679], ["O", 0.6884, 0.618, 0.6711], ["O", 0.8079, 0.1399, 0.4257], ["Ti", 0.5557, 0.7727, 0.5225], ["O", 0.2447, 0.4646, 0.3506], ["Ti", 0.7702, 0.6749, 0.2696], ["O", 0.3493, 0.7769, 0.3643], ["O", 0.3685, 0.1197, 0.6869], ["O", 0.9838, 0.9012, 0.5094], ["Ti", 0.8311, 0.9904, 0.3053], ["O", 0.8445, 0.4908, 0.6761], ["Ca", 0.125, 0.5204, 0.5024], ["O", 0.8065, 0.8997, 0.371], ["Ti", 0.3212, 0.4366, 0.8373], ["O", 0.0605, 0.3683, 0.6576], ["O", 0.1993, 0.2374, 0.6664], ["O", 0.2017, 0.9527, 0.3918], ["Ca", 0.4221, 0.2254, 0.7696], ["O", 0.5946, 0.2912, 0.8451], ["O", 0.4809, 0.0497, 0.3778], ["O", 0.4875, 0.4625, 0.8659], ["Ca", 0.135, 0.849, 0.5652], ["O", 0.308, 0.9593, 0.4887], ["Ti", 0.8578, 0.4844, 0.5852], ["Ca", 0.3379, 0.1279, 0.3379], ["O", 0.6469, 0.414, 0.5854], ["Ti", 0.7842, 0.2743, 0.47], ["O", 0.2116, 0.002, 0.775], ["O", 0.9452, 0.0991, 0.5926], ["O", 0.8603, 0.093, 0.7174], ["O", 0.3238, 0.8522, 0.7082], ["O", 0.8453, 0.8682, 0.2591], ["Ti", 0.8141, 0.7539, 0.5167], ["Ca", 0.4429, 0.8105, 0.634], ["O", 0.8766, 0.6301, 0.2352], ["Ca", 0.0744, 0.2421, 0.7472], ["O", 0.3002, 0.3465, 0.7759], ["Ti", 0.6682, 0.1749, 0.8373], ["O", 0.303, 0.4833, 0.4627], ["O", 0.3954, 0.6185, 0.8085], ["Ca", 0.8965, 0.055, 0.4958], ["O", 0.3884, 0.3038, 0.5145], ["Ca", 0.1001, 0.5947, 0.6875], ["Ca", 0.4433, 0.8929, 0.2813], ["Ti", 0.094, 0.0815, 0.6228], ["O", 0.3904, 0.3114, 0.3947], ["Ti", 0.2528, 0.4231, 0.6408], ["O", 0.7152, 0.8298, 0.4693], ["H", 0.5531, 0.1382, 0.3934], ["H", 0.3022, 0.6142, 0.2423], ["H", 0.2944, 0.015, 0.2279], ["H", 0.5387, 0.5117, 0.2213], ["H", 0.0937, 0.1534, 0.851], ["H", 0.7806, 0.9196, 0.8922], ["H", 0.1274, 0.2336, 0.907], ["H", 0.7377, 0.6996, 0.8883]]}, "structure_after_r2scan": {"lattice_angstrom": [[11.0, 0.0, 0.0], [-5.5, 9.526, 0.0], [0.0, 0.0, 24.412]], "sites_fractional": [["Mo", 0.2111, 0.6968, 0.0665], ["S", 0.8749, 0.3629, 0.0021], ["S", 0.8772, 0.3644, 0.1306], ["Mo", 0.3771, 0.0316, 0.0679], ["S", 0.0437, 0.6969, 0.0024], ["S", 0.0441, 0.6961, 0.1297], ["Mo", 0.2096, 0.197, 0.0669], ["S", 0.8774, 0.8633, 0.0024], ["S", 0.876, 0.862, 0.1302], ["Mo", 0.3761, 0.5299, 0.0661], ["S", 0.0429, 0.1961, 0.0026], ["S", 0.0426, 0.1975, 0.1305], ["Mo", 0.5437, 0.8638, 0.0669], ["S", 0.2098, 0.5304, 0.0019], ["S", 0.2091, 0.5282, 0.1293], ["Mo", 0.5427, 0.3634, 0.0663], ["S", 0.2108, 0.0308, 0.0032], ["S", 0.2088, 0.0303, 0.1312], ["Mo", 0.7095, 0.6962, 0.0661], ["S", 0.3754, 0.3625, 0.0023], ["S", 0.3768, 0.3643, 0.1306], ["Mo", 0.8767, 0.0293, 0.0669], ["S", 0.5425, 0.6963, 0.0028], ["S", 0.5429, 0.6964, 0.1303], ["Mo", 0.7099, 0.1972, 0.0671], ["S", 0.3773, 0.8674, 0.0043], ["S", 0.3773, 0.8633, 0.1313], ["Mo", 0.8756, 0.5295, 0.0663], ["S", 0.5428, 0.1964, 0.003], ["S", 0.5443, 0.1988, 0.1314], ["Mo", 0.0434, 0.8635, 0.0667], ["S", 0.7089, 0.529, 0.002], ["S", 0.7086, 0.5293, 0.1299], ["Mo", 0.0425, 0.3635, 0.0658], ["S", 0.7112, 0.0311, 0.0037], ["S", 0.7107, 0.0301, 0.1311], ["Ca", 0.8082, 0.2749, 0.7031], ["Ti", 0.4945, 0.936, 0.7525], ["Ca", 0.2062, 0.0996, 0.467], ["O", 0.0199, 0.4121, 0.4131], ["Ti", 0.8059, 0.9583, 0.7693], ["Ca", 0.5919, 0.9315, 0.3928], ["O", 0.8463, 0.4452, 0.5127], ["O", 0.0473, 0.1571, 0.4385], ["O", 0.4048, 0.8563, 0.8176], ["O", 0.8488, 0.294, 0.8475], ["O", 0.5371, 0.5776, 0.3943], ["O", 0.6099, 0.486, 0.7656], ["O", 0.8171, 0.2956, 0.6096], ["O", 0.4276, 0.4526, 0.6099], ["O", 0.713, 0.3345, 0.4218], ["O", 0.5938, 0.1368, 0.7596], ["Ti", 0.2284, 0.9568, 0.7064], ["O", 0.9635, 0.0351, 0.8104], ["O", 0.1673, 0.4717, 0.8572], ["Ti", 0.4683, 0.9815, 0.5248], ["Ti", 0.7174, 0.7097, 0.4007], ["Ti", 0.9692, 0.2758, 0.5921], ["O", 0.6682, 0.9846, 0.8116], ["Ti", 0.3506, 0.4332, 0.3967], ["Ti", 0.1788, 0.5858, 0.3707], ["O", 0.169, 0.2271, 0.8736], ["O", 0.0165, 0.4285, 0.7571], ["O", 0.6465, 0.9789, 0.2956], ["Ti", 0.8189, 0.6104, 0.7253], ["O", 0.7887, 0.6594, 0.8693], ["O", 0.048, 0.5938, 0.5902], ["O", 0.3233, 0.5846, 0.6777], ["O", 0.5873, 0.0577, 0.8977], ["O", 0.9322, 0.272, 0.5178], ["Ca", 0.529, 0.6319, 0.7344], ["O", 0.0863, 0.9263, 0.6526], ["Ca", 0.613, 0.4131, 0.4855], ["O", 0.8412, 0.6544, 0.5723], ["Ti", 0.653, 0.4843, 0.8363], ["Ti", 0.6335, 0.5776, 0.6024], ["O", 0.4614, 0.8492, 0.4702], ["Ca", 0.0876, 0.7094, 0.2527], ["Ti", 0.9646, 0.2267, 0.3984], ["Ca", 0.4321, 0.2122, 0.598], ["O", 0.0529, 0.5891, 0.3287], ["Ti", 0.3655, 0.4486, 0.5296], ["O", 0.5963, 0.9311, 0.5575], ["O", 0.5908, 0.1724, 0.5123], ["O", 0.1998, 0.0958, 0.5686], ["O", 0.2475, 0.6444, 0.2384], ["O", 0.5551, 0.5735, 0.5158], ["Ca", 0.0005, 0.829, 0.8127], ["O", 0.6927, 0.7692, 0.5737], ["O", 0.9456, 0.1663, 0.3272], ["Ca", 0.8999, 0.5504, 0.3989], ["O", 0.3826, 0.652, 0.5535], ["O", 0.1469, 0.6744, 0.4362], ["O", 0.5754, 0.8588, 0.7147], ["Ti", 0.2809, 0.8635, 0.4206], ["O", 0.0053, 0.7321, 0.7292], ["O", 0.6904, 0.8485, 0.8991], ["Ti", 0.9775, 0.4771, 0.82], ["O", 0.2916, 0.9407, 0.2613], ["O", 0.3881, 0.742, 0.9083], ["O", 0.7945, 0.6418, 0.4537], ["O", 0.8406, 0.5188, 0.7958], ["Ti", 0.5508, 0.8879, 0.8756], ["O", 0.7892, 0.7828, 0.7588], ["Ti", 0.2761, 0.669, 0.8489], ["O", 0.804, 0.6622, 0.3453], ["O", 0.3733, 0.9498, 0.5884], ["O", 0.5857, 0.6197, 0.258], ["O", 0.108, 0.6688, 0.8367], ["O", 0.1779, 0.3847, 0.569], ["O", 0.6832, 0.6182, 0.6715], ["O", 0.7856, 0.1286, 0.4324], ["Ti", 0.5466, 0.7656, 0.5195], ["O", 0.2494, 0.4689, 0.3479], ["Ti", 0.777, 0.6997, 0.2722], ["O", 0.3412, 0.7707, 0.3625], ["O", 0.3712, 0.1214, 0.684], ["O", 0.9771, 0.9017, 0.5118], ["Ti", 0.8121, 0.9914, 0.3033], ["O", 0.8441, 0.4968, 0.6761], ["Ca", 0.1147, 0.5123, 0.5036], ["O", 0.7582, 0.876, 0.3634], ["Ti", 0.3241, 0.4383, 0.8389], ["O", 0.0583, 0.3698, 0.6595], ["O", 0.1981, 0.2385, 0.6695], ["O", 0.1805, 0.9286, 0.3899], ["Ca", 0.4261, 0.2297, 0.7666], ["O", 0.5947, 0.2918, 0.8441], ["O", 0.4634, 0.0473, 0.3865], ["O", 0.4899, 0.4643, 0.868], ["Ca", 0.1265, 0.8452, 0.5659], ["O", 0.2931, 0.9478, 0.4889], ["Ti", 0.8531, 0.4844, 0.5894], ["Ca", 0.3196, 0.0946, 0.3336], ["O", 0.6432, 0.4159, 0.5863], ["Ti", 0.7671, 0.267, 0.4769], ["O", 0.2165, 0.0075, 0.7736], ["O", 0.9431, 0.0992, 0.5974], ["O", 0.8609, 0.0966, 0.72], ["O", 0.3274, 0.8547, 0.7078], ["O", 0.8605, 0.8908, 0.2581], ["Ti", 0.8098, 0.7512, 0.5171], ["Ca", 0.4465, 0.8078, 0.633], ["O", 0.8659, 0.64, 0.2337], ["Ca", 0.0762, 0.2458, 0.7495], ["O", 0.3045, 0.3509, 0.7769], ["Ti", 0.6673, 0.1749, 0.837], ["O", 0.2895, 0.4696, 0.4623], ["O", 0.3978, 0.6196, 0.8101], ["Ca", 0.8742, 0.0441, 0.5038], ["O", 0.3839, 0.3022, 0.5111], ["Ca", 0.101, 0.5981, 0.688], ["Ca", 0.428, 0.8295, 0.2714], ["Ti", 0.0965, 0.0844, 0.6242], ["O", 0.3378, 0.2663, 0.3896], ["Ti", 0.2498, 0.4211, 0.6418], ["O", 0.7074, 0.8206, 0.4668], ["H", 0.5277, 0.1373, 0.4031], ["H", 0.2217, 0.5472, 0.2412], ["H", 0.3057, 0.9829, 0.2254], ["H", 0.5328, 0.5491, 0.2309], ["H", 0.0938, 0.1505, 0.8507], ["H", 0.7849, 0.9235, 0.8916], ["H", 0.1175, 0.2374, 0.9037], ["H", 0.7425, 0.7046, 0.8876]]}, "definitions": "The barrier for holes is the channel's valence edge less the insulator's, and that for electrons is the insulator's conduction edge less the channel's. By our own rule, the glass's valence edge passes over one filled level for every 20 anions, which in oxides usually puts it 0.2 to 0.7 eV under the highest, and with nitrogen can put it further. Its conduction edge passes over up to as many empty levels that are spread over fewer than ten atoms.", "run_times": ["r²SCAN and HSE06 on the channel in our DFT code, 2 runs (3 to 12 atoms): 8 to 30 s each on 16 vCPUs (AMD EPYC, Intel Xeon).", "melt, quench and vibrations of the glass with PET-MAD, 6 runs (104 atoms): 1,650 to 1,858 s each on 4 vCPUs (AMD EPYC).", "r²SCAN relaxation of the glass in our DFT code, 6 runs (104 atoms): 216 to 1,390 s each on 16 vCPUs (AMD EPYC, Intel Xeon).", "levels of the glass in our DFT code, once with HSE06 and twice with dielectric-dependent PBE0, 6 runs (104 atoms): 281 to 527 s each on 16 vCPUs (AMD EPYC, Intel Xeon).", "melt and quench of the film with PET-MAD, 16 runs (129 atoms): 1,978 to 2,831 s each on 4 vCPUs (AMD EPYC).", "relaxation of the sheet on the film with PET-MAD and D3, 16 runs (165 atoms): 422 to 698 s each on 4 vCPUs (AMD EPYC).", "r²SCAN+rVV10 relaxation of the stack in our DFT code, 15 runs (165 atoms): 76 to 164 s each on 16 vCPUs (AMD EPYC, Intel Xeon).", "r²SCAN+rVV10 relaxation of the stack in our DFT code, with no result as it stopped with an error, 2 runs: 243 to 334 s each on 16 vCPUs (AMD EPYC)."]}